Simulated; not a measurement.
{"formula": "RbLiHgTe2", "space_group": "I-4m2", "property": "relaxed structure and formation energy", "method": {"name": "r²SCAN+rVV10", "program": "dft"}, "notes": ["A learned potential took the relaxation's first steps, and DFT finished it. No distortion of lower symmetry was looked for, except any that an order of spins or orbitals brings, so the crystal may be unstable against one.", "The values with spin–orbit coupling rest on a further run, with no atom moved. All the others leave it out.", "The hull is built from a list of measured and predicted phases of these elements, in the same method. Most of those were relaxed by a learned potential and then loosely by DFT, which in a few left the potential's cell as it was.", "Our list of phases has no other structure of this formula, so none was compared.", "Without spin–orbit coupling, a narrow gap in r²SCAN+rVV10 of a compound of Sb, Te, Hg or Tl can be too wide as well as too narrow.", "With spin–orbit coupling a gap in r²SCAN+rVV10 is usually too narrow, so it needn't be nearer the real one than the gap without."], "structure": {"cell": {"a": 4.554, "c": 15.207}, "sites": [["Rb", "2a", 0, 0, 0], ["Li", "2c", 0, 0.5, 0.25], ["Hg", "2d", 0, 0.5, 0.75], ["Te", "4e", 0, 0, 0.364]], "relaxed_in": "r²SCAN+rVV10", "before_relaxation": {"source": "a calculated one from the Alexandria database", "space_group": "I-4m2", "cell": {"a": 4.641, "c": 15.447}, "sites": [["Rb", "2a", 0, 0, 0], ["Li", "2c", 0, 0.5, 0.25], ["Hg", "2d", 0, 0.5, 0.75], ["Te", "4e", 0, 0, 0.3629]]}}, "values": {"formation_energy_eV_per_atom": -0.882, "energy_above_hull_meV_per_atom": 0, "cohesive_energy_eV_per_atom": 2.52, "band_gap_eV": 1.02, "gap_is_direct": true, "least_direct_gap_eV": 1.02, "density_g_per_cm3": 5.77, "volume_Å3_per_atom": 31.54, "magnetic_order": "none", "formation_energy_with_spin_orbit_eV_per_atom": -0.888, "band_gap_with_spin_orbit_eV": 0.83, "least_direct_gap_with_spin_orbit_eV": 0.83, "dimensions_of_bonding": 3, "is_polar": false, "nearest_neighbours_Å": {"Hg–Te": 2.86, "Li–Te": 2.86, "Rb–Te": 3.83}, "neighbours": {"Rb": "8 Te at 3.83 Å [RbTe₈ cube]", "Li": "4 Te at 2.86 Å and 4 Hg at 3.22 Å [LiTe₄ tetrahedron, angles 105 to 112°]", "Hg": "4 Te at 2.86 Å and 4 Li at 3.22 Å [HgTe₄ tetrahedron, angles 105 to 112°]", "Te": "2 Li at 2.86 Å, 2 Hg at 2.86 Å and 4 Rb at 3.83 Å"}, "lowest_mixture_of_other_formulas": [{"formula": "Rb2Hg3Te4", "space_group": "Pbcn", "share_of_atoms": 0.45, "formation_energy_eV_per_atom": -0.601, "structure_is_from": "the Materials Project"}, {"formula": "Li2Te", "space_group": "Fm-3m", "share_of_atoms": 0.3, "formation_energy_eV_per_atom": -1.178, "structure_is_from": "the Materials Project"}, {"formula": "Rb2HgTe2", "space_group": "Ibam", "share_of_atoms": 0.25, "formation_energy_eV_per_atom": -0.904, "structure_is_from": "OQMD"}], "energy_above_that_mixture_meV_per_atom": -32}, "notes_on_the_results": {"notes": ["Through its 4 Te, Li shares edges with 4 Hg, and corners with 4 Li (Li–Te–Li 105°). Through its 4 Te, Hg shares edges with 4 Li, and corners with 4 Hg (Hg–Te–Hg 105°). That count leaves out Rb.", "The formation energy is relative to bcc Rb, bcc Li, solid Hg and trigonal Te.", "The relaxed crystal is itself among the listed phases, one from Alexandria.", "No moments survive from a start with parallel spins.", "The band gap is direct, at Γ."], "on_the_method": {"known_error": "On compounds with a large volume per atom in our tests, it missed measured formation enthalpies by 0.06 eV per atom and volumes by 1.7% on average. Its competing phases and elements may have used any of our builds. Put on one zero, their energies agreed within 0.13 meV per atom in nine of ten, but about one magnetic run in fifty ended in another state."}}, "run_times": {"relaxation_and_ground_state": ["The learned potential PET-MAD, first guess at the structure, which DFT may not use (5 atoms): 14 s on 4 vCPUs (AMD EPYC).", "r²SCAN+rVV10 single point, 3 runs (5 atoms): from 4 s (36 k-points) to 12 s (243 k-points) on 4 vCPUs (Intel Xeon), summing to 28 s.", "r²SCAN+rVV10 relaxation (5 atoms, 147 k-points, 6 steps): 14 s on 4 vCPUs (Intel Xeon).", "r²SCAN+rVV10 single point with band energies, 2 runs (5 atoms, 75 k-points): 10 s (bands at 10 k-points) and 11 s (bands at 54 k-points) on 4 vCPUs (Intel Xeon).", "r²SCAN+rVV10+SOC single point with band energies (5 atoms, 36 k-points, bands at 9 k-points): 9 s on 4 vCPUs (Intel Xeon).", "r²SCAN+rVV10+SOC single point with band energies (5 atoms, 36 k-points, with a search for the band edges over many further k-points): 10 s on 16 vCPUs (Intel Xeon).", "Together these used 8.4 vCPU-minutes."]}}